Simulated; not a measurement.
{"formula": "Rb2SrPuO4", "space_group": "P2/m", "property": "relaxed structure and formation energy", "method": {"name": "r²SCAN", "program": "dft", "known_error": "On compounds of Pa to Cm in our tests, with or without rVV10, it missed over 50 measured formation enthalpies by 0.07 to 0.08 eV per atom and 147 volumes by 2.2% on average."}, "notes": ["A learned potential took the relaxation's first steps, and DFT finished it. No distortion of lower symmetry was looked for, except any that an order of spins or orbitals brings, so the crystal may be unstable against one.", "The values with spin–orbit coupling rest on a further run, with no atom moved and the spins started along c. All the others leave it out. With Pa to Cm we haven't tested the coupling's effect on the formation energy against measurement, and it can differ much between functionals and between programs.", "The hull is built from a list of measured and predicted phases of these elements, in the same method. Most of those were relaxed by a learned potential and then loosely by DFT, which in a few left the potential's cell as it was.", "In our tests the cohesive energies of Th to Cm missed by up to 1 eV per atom.", "The density takes Pu's mass number as 244.", "A label such as Rb1 counts that element's sites, in the structure's order.", "The formation energy is relative to bcc Rb, fcc Sr (ferromagnetic in r²SCAN, unlike the real metal; the moments lower that metal by about 8 meV per Sr atom), distorted δ-Pu (not its usual form, antiferromagnetic in r²SCAN, unlike the real metal) and O₂ molecules.", "Our list of phases has no other structure of this formula, so none was compared.", "A partly filled 5f shell has several states in r²SCAN, and a calculation can end in one that is up to 0.1 eV per atom above the lowest, with another gap and another ranking of the magnetic orders.", "The moments on plutonium are the spins alone, without the orbital moment, which opposes the spin and is usually as large or larger. The real moments on plutonium, and their order, may be quite different, or they may vanish.", "Plutonium has no stable isotope, so this crystal is radioactive.", "Its gap is called direct or indirect in the zone of the magnetic cell, which is twice as large as the crystal's primitive cell and folds its bands. r²SCAN puts the filled 5f levels of plutonium too high and the empty ones too low, so the real gap may be much wider than r²SCAN's, as it was by 1.5 to 2 eV in our tests of three dioxides.", "With spin–orbit coupling a gap in r²SCAN is usually too narrow, so it needn't be nearer the real one than the gap without.", "r²SCAN can choose the wrong magnetic order, or give one to a crystal that really has none."], "structure": {"cell": {"a": 6.295, "b": 3.631, "c": 6.836, "beta": 108.21}, "sites": [["Rb", "1a", 0, 0, 0], ["Rb", "1e", 0.5, 0.5, 0], ["Sr", "1f", 0, 0.5, 0.5], ["Pu", "1g", 0.5, 0, 0.5], ["O", "2m", 0.2674, 0, 0.6778], ["O", "2n", 0.2946, 0.5, 0.3181]], "relaxed_in": "r²SCAN", "before_relaxation": {"source": "a calculated one from the Alexandria database", "space_group": "P2/m", "cell": {"a": 6.343, "b": 3.646, "c": 6.898, "beta": 108.27}, "sites": [["Rb", "1a", 0, 0, 0], ["Rb", "1e", 0.5, 0.5, 0], ["Sr", "1f", 0, 0.5, 0.5], ["Pu", "1g", 0.5, 0, 0.5], ["O", "2m", 0.2695, 0, 0.6762], ["O", "2n", 0.2951, 0.5, 0.3187]]}}, "values": {"formation_energy_eV_per_atom": -2.62, "energy_above_hull_meV_per_atom": 0, "cohesive_energy_eV_per_atom": 4.86, "band_gap_eV": 1.38, "gap_is_direct": false, "least_direct_gap_eV": 1.48, "density_g_per_cm3": 6.34, "volume_Å3_per_atom": 18.55, "magnetic_order": "antiferromagnetic", "kind_of_order_is_decided_in_this_method": true, "net_moment_μB_per_formula_unit": 0.0, "formation_energy_with_spin_orbit_eV_per_atom": -2.634, "band_gap_with_spin_orbit_eV": 1.16, "dimensions_of_bonding": 3, "is_polar": false, "nearest_neighbours_Å": {"Pu–O": 2.18, "Sr–O": 2.52, "Rb–O": 2.86}, "neighbours": {"Rb1": "6 O (4 at 2.99 and 2 at 3.16 Å) [RbO₆ octahedron, angles 75 to 105°]", "Rb2": "6 O (2 at 2.86 and 4 at 2.88 Å)", "Sr": "6 O (4 at 2.52 and 2 at 2.54 Å) [SrO₆ octahedron, angles 76 to 104°]", "Pu": "6 O (2 at 2.18 and 4 at 2.35 Å) [PuO₆ octahedron, angles 79 to 101°]", "O1": "1 Pu at 2.18 Å, 2 Sr at 2.52 Å and 3 Rb (2 at 2.88 and 1 at 3.16 Å)", "O2": "2 Pu at 2.35 Å, 1 Sr at 2.54 Å and 3 Rb (1 at 2.86 and 2 at 2.99 Å)"}, "shortest_distances_of_other_pairs_Å": {"Rb–Rb": 3.63, "Sr–Sr": 3.63, "Pu–Pu": 3.63, "Sr–Pu": 3.63, "Rb–Sr": 3.86, "Rb–Pu": 3.86}, "lowest_mixture_of_other_formulas": [{"formula": "Rb2PuO3", "space_group": "C2/m", "share_of_atoms": 0.375, "formation_energy_eV_per_atom": -2.475, "structure_is_by_analogy": true}, {"formula": "Rb3Sr2PuO6", "space_group": "C2/m", "share_of_atoms": 0.375, "formation_energy_eV_per_atom": -2.55, "structure_is_from": "Alexandria"}, {"formula": "Sr2PuO4", "space_group": "Pbam", "share_of_atoms": 0.219, "formation_energy_eV_per_atom": -3.273, "structure_is_by_analogy": true}, {"formula": "Rb", "share_of_atoms": 0.031}], "energy_above_that_mixture_meV_per_atom": -20}, "notes_on_the_results": {"notes": ["Through its 6 O, Sr shares edges with 2 Sr and 4 Pu. Through its 6 O, Pu shares edges with 4 Sr and 2 Pu. That count leaves out Rb.", "The relaxed crystal is itself among the listed phases, one from Alexandria."]}, "run_times": {"relaxation_and_ground_state": ["The learned potential PET-OMat, first guess at the structure, which DFT may not use (8 atoms): 8 s on 4 vCPUs (AMD EPYC).", "r²SCAN single point, 13 runs (spin-polarised): from 9 s (8 atoms, 60 k-points, light settings) to 30 s (8 atoms, 72 k-points) on 4 vCPUs, summing to 3.5 min.", "r²SCAN single point, 3 runs (spin-polarised): from 15 s (16 atoms, 5×5×5 k-mesh) to 32 s (8 atoms, 250 k-points) on 16 vCPUs, summing to 63 s.", "r²SCAN relaxation, 2 runs (spin-polarised): 44 s (16 atoms, 5×5×5 k-mesh, 4 steps) and 81 s (8 atoms, 140 k-points, 6 steps) on 16 vCPUs (AMD EPYC).", "r²SCAN single point with band energies, 3 runs (16 atoms, 5×5×5 k-mesh, spin-polarised): from 19 s (bands at 44 k-points) to 46 s (bands at 84 k-points) on 16 vCPUs, summing to 90 s.", "r²SCAN single point with band energies (16 atoms, 3×3×3 k-mesh, bands at 11 k-points, spin-polarised): 40 s on 4 vCPUs (Intel Xeon).", "r²SCAN+SOC single point with band energies, 2 runs (16 atoms, 3×3×3 k-mesh): 45 s (bands at 11 k-points) and 4.5 min (with a search for the band edges over many further k-points) on 16 vCPUs (AMD EPYC).", "Together these used 2.9 vCPU-hours."]}}